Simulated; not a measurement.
{"formula": "BeZnSn2As4", "space_group": "I-4", "property": "point defect", "of": {"defect": "Sn on Zn's site"}, "method": {"name": "r²SCAN supercell at one k-point, searched from several starting structures in PBEsol, corrected for its size, and set against HSE06's band edges", "program": "VASP 6.6.1, with our DFT code for the band edges and the permittivity, and pydefect 0.10.1 for the correction", "known_error": "This sort of defect wasn't checked systematically, but donors' levels deeper than 0.1 eV were 0.4 eV from measured ones on average, and anion vacancies' 0.6 eV; formation energies were 0.5 eV off for Schottky and Frenkel pairs, nearly all in halides, and a like calculation of neutral oxygen vacancies was 0.8 eV off."}, "notes": ["Charges from +2 to 0 were calculated, in a supercell of 48 atoms whose images lie 10.7 Å apart. There, at one mean-value k-point, away from Γ, VASP relaxed nine defect structures with PBEsol, and then, with r²SCAN, the best at each charge that the defect held. A relaxation stops, often at its first step in the second functional, once it is predicted to gain under 4 meV more in the first or 8 meV in the second, and that gain is counted. One that runs out of steps may have up to 50 meV left. The size correction (after Kumagai and Oba) uses a static permittivity of 14.3 to 14.4 by axis.", "Only the nearest neighbours are listed, so longer bonds may be left out.", "The remaining notes are on the crystal's structure and ground state.", "With spin–orbit coupling a gap in r²SCAN is usually too narrow, so it needn't be nearer the real one than the gap without."], "caution": "Some of these results are doubtful; see the notes after them.", "structure": {"cell": {"a": 5.73, "c": 11.554}, "sites": [["Be", "2a", 0, 0, 0], ["Zn", "2c", 0, 0.5, 0.25], ["Sn", "2b", 0, 0, 0.5], ["Sn", "2d", 0, 0.5, 0.75], ["As", "8g", 0.2119, 0.2362, 0.1197]], "relaxed_in": "r²SCAN", "starting_structure": "a calculated one from the Open Quantum Materials Database"}, "values": {"host_band_gap_eV": 1.15, "stable_charges": [2, 1, 0], "further_charges_may_be_stable": true, "transition_levels": [{"charges": "+2/+1", "above_valence_band_eV": 1.01, "below_conduction_band_eV": 0.14}, {"charges": "+1/0", "above_valence_band_eV": null, "below_conduction_band_eV": null}], "formation_energy_with_fermi_level_at_valence_band_top_eV": {"+2": -0.29, "+1": 0.72, "0": null}, "formation_energy_with_fermi_level_in_mid_gap_eV": 0.86, "growth_for_these_energies": {"favours_the_defect": "most", "chemical_potentials_from_elements_at_0_K_eV": {"Sn": 0.0, "Zn": -0.74}, "in_equilibrium_with": ["the phases into which the crystal would decompose, in its place", "solid ZnSnAs₂ from the Materials Project", "solid SnAs (structure by analogy)"]}, "opposite_growth": {"chemical_potentials_from_elements_at_0_K_eV": {"Sn": -0.29, "Zn": -0.18}, "in_equilibrium_with": ["the phases into which the crystal would decompose, in its place", "solid BeSnAs₂ from the Materials Project", "solid ZnSnAs₂ from the Materials Project", "solid BeAs₂ (structure by analogy)", "solid Zn₃As₂ from the Materials Project"], "adds_to_formation_energy_eV": 0.85}, "unpaired_electrons": {"+2": 0, "+1": 1}}, "ground_state": {"method": "r²SCAN", "program": "our DFT code", "energy_above_hull_meV_per_atom": 5, "magnetic_order": "none"}, "notes_on_the_results": {"notes": ["Aligned by the mean electrostatic potential, HSE06's valence-band top lies 0.19 eV below r²SCAN's, and its conduction-band bottom 0.17 eV above r²SCAN's, whose gap is 0.79 eV with the supercell's settings. These values leave out spin–orbit coupling, which narrows the ground state's gap by 0.11 eV. Unless it is said below, a deep level stays put while those edges move, so its depth changes by that edge's shift.", "The level (+1/0) isn't given: a further electron may well be held like the one before it, but this method can't show how deeply. It isn't known whether the defect can turn negative. At a charge of +1 the electron has a wide orbital made of the band's own states, so that electron's energy is counted from the conduction-band bottom, and moves with it from r²SCAN to HSE06.", "At a charge of +2, it has 4 As at 2.60 Å, where Zn had 4 As at 2.45 Å. At a charge of +1, with one unpaired electron, it has 4 As at 2.64 Å, where Zn had 4 As at 2.45 Å.", "These energies put the crystal 5 meV per atom above its competing phases of other formulas, which is within the functional's error, so it is taken as level with them, which narrows the chemical potentials' range or fixes them.", "These further numbers aren't settled. By r²SCAN's own states, at +2, +1 and 0, (+1/0) lies 0.06 eV inside the conduction band. A carrier in a wide orbital is counted from its band edge there, and moves with it from r²SCAN to HSE06. The energy of so spread an electron depends on the cell. At its one k-point, the perfect crystal's lowest empty level lies 0.39 eV above the conduction-band bottom.", "These numbers aren't settled, and are only for information. With the Fermi level at the valence-band top, the formation energy came out at 1.86 eV or less at a charge of 0. A bound isn't a run's energy, but that of the next charge with a weakly bound carrier added.", "With the Fermi level less than 0.15 eV above the valence-band top its energy is below zero, so it would form until it had pushed the Fermi level back.", "The remaining notes are on the crystal's structure and ground state.", "At its size, the gap in r²SCAN is typically 20 to 40% too narrow, by our tests, and can be under half the real one."]}, "run_times": {"this_property": ["Our DFT code, r²SCAN single point (8 atoms, 4×4×4 k-mesh): 10 s on 4 vCPUs (Intel Xeon Platinum 8488C).", "Our DFT code, HSE06 single point with band energies (8 atoms, 75 k-points, bands at 2 k-points): 56 s on 16 vCPUs (AMD EPYC).", "Our DFT code, r²SCAN single point with band energies (8 atoms, 5×5×5 k-mesh, bands at 4 k-points): 11 s on 4 vCPUs (Intel Xeon Platinum 8488C).", "Our DFT code, r²SCAN DFPT Γ-point phonons, permittivity and Born charges with their ground state (8 atoms, 200 k-points, further k-points of its own for the field's response): 5.3 min on 4 vCPUs (Intel Xeon 6975P-C).", "pydefect, finite-size charge corrections, 7 runs: 2 s each on 4 vCPUs, summing to 14 s.", "Its runs, timed or not, include those on the perfect crystal, and any on an element, but not those behind its hull of competing phases."]}}